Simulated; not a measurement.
{"formula": "Ba5Bi2P", "space_group": "C2/c", "property": "surface energy and work function", "of": {"face": "(1 0 0)", "terminations": ["Ba, with Ba at 1.71 Å and Bi at 1.93 Å beneath it as cut", "Ba, with Bi at 0.22 Å beneath it as cut"]}, "method": {"name": "r²SCAN+rVV10 on a slab", "program": "dft", "known_error": "In our r²SCAN tests on four faces of Fe and Ni, work functions were 0.25 to 1.0 eV too low, and Fe's mean surface energy matched measurement; other magnets' are untested."}, "notes": ["The slab was started in the crystal's magnetic order, and no other was tried at the face.", "The surface stress is rough: in our test on one face of a metal, it went from 0.8 to 1.9 N/m with the mesh and the thickness.", "The cut breaks 10.8 Ba–Ba (4.18 to 4.30 Å) and 10.8 Ba–Bi (3.54 to 3.87 Å) bonds per nm², for the two new faces together.", "The slab's two sides differ, so its energy and stress are their means, and any pair of numbers is in the order of the terminations.", "The slab is bare and stoichiometric. A learned potential (PET-OMat) chose its cut and starting positions, from which r²SCAN+rVV10 relaxed it, with its middle held. A reconstruction may have been missed, and no other thickness was tried.", "The values leave out spin–orbit coupling."], "caution": "The crystal's structure or ground state is in some doubt; see the notes after the results.", "values": {"mean_surface_energy_J_per_m2": 0.54, "work_function_eV": [2.3, 3.37], "mean_tensile_surface_stress_averaged_over_directions_N_per_m": 0.6, "outer_atoms_move_out_from_slab_middle_A": [{"Ba": 0.18}, {"Ba": -0.02}]}, "structure": {"cell": {"a": 18.837, "b": 8.087, "c": 9.197, "beta": 93.84}, "sites": [["Ba", "4e", 0, 0.0796, 0.25], ["Ba", "8f", 0.0911, 0.3716, 0.9271], ["Ba", "8f", 0.2219, 0.0679, 0.307], ["Bi", "8f", 0.1026, 0.2121, 0.5676], ["P", "4c", 0.25, 0.25, 0]], "relaxed_in": "r²SCAN+rVV10", "starting_structure": "a calculated one from the Alexandria database", "slab": {"atoms": 32, "thickness_A": 18.8, "surface_cell": {"a": 8.09, "b": 9.2, "gamma": 90.0}}}, "ground_state": {"method": "r²SCAN+rVV10", "program": "dft", "energy_above_hull_meV_per_atom": 58, "magnetic_order": "ferromagnetic", "kind_of_order_is_decided_in_this_method": false}, "notes_on_the_results": {"notes": ["Another cut of this face gives 0.51 J/m².", "The remaining notes are on the crystal's structure and ground state.", "The crystal lies 58 meV per atom above another structure of this formula, one built by analogy with a form of Ba₅Bi₂As, in space group Pnma.", "The magnetic order is undecided, since a rougher run with opposed spins, which are slight within the atomic spheres, ended near or below parallel spins and wasn't followed up. DFT often gives a metal weak moments that the real one lacks, so this one's may not be real.", "The ground state's bands, in r²SCAN+rVV10, touch or overlap only slightly, and that functional can close a real gap."]}, "run_times": {"this_property": ["The learned potential PET-OMat, first guess at the structure, which DFT may not use (16 atoms): 12 s on 4 vCPUs (AMD EPYC).", "The learned potential PET-OMat, screening and relaxations of candidate slabs, 3 runs (at most 96 atoms): from 66 s (1 face) to 9.5 min (16 faces) on 16 vCPUs (AMD EPYC), summing to 12 min.", "r²SCAN+rVV10 relaxation in a fixed cell, 5 runs (spin-polarised, cell with vacuum): from 2.5 min (32 atoms, 20 k-points, 5 steps) to 20 min (64 atoms, 10 k-points, 11 steps) on 16 vCPUs, summing to 49 min.", "r²SCAN+rVV10 relaxation in a fixed cell (64 atoms, 12 k-points, spin-polarised, cell with vacuum, 8 steps): 23 min on 32 vCPUs (Intel Xeon).", "r²SCAN+rVV10 single point, 9 runs (spin-polarised): from 44 s (16 atoms, 294 k-points) to 12 min (64 atoms, 21 k-points, cell with vacuum) on 16 vCPUs, summing to 39 min.", "r²SCAN+rVV10 single point (64 atoms, 24 k-points, spin-polarised, cell with vacuum): 11 min on 32 vCPUs (Intel Xeon).", "r²SCAN+rVV10 single point with band energies (64 atoms, 24 k-points, bands at 14 k-points, spin-polarised, cell with vacuum): 17 min on 32 vCPUs (Intel Xeon).", "Together these used 54 vCPU-hours.", "These runs were for 5 cuts of its faces together."]}}